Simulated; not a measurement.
{"formula": "BaIr2GaGe", "space_group": "P4/nmm", "property": "Mössbauer parameters", "of": {"nucleus": "193Ir"}, "method": {"name": "r²SCAN", "program": "dft", "known_error": "These runs use's own PAW data, which differ from the ground state's."}, "notes": ["Spin–orbit coupling is left out, which can move the gradients at and beside Ir. In our tests it moved some heavy elements' by next to nothing, and Bi's in Bi₂Se₃ by over half."], "values": {"sites": {"Ir1": {"isomer_shift_mm_per_s": -0.49, "quadrupole_splitting_mm_per_s": 1.8, "Vzz_1e21_V_per_m2": 11.7, "asymmetry": 0, "Vzz_axis": "along c"}, "Ir2": {"isomer_shift_mm_per_s": 0.92, "quadrupole_splitting_mm_per_s": -3.12, "Vzz_1e21_V_per_m2": -20.3, "asymmetry": 0, "Vzz_axis": "along c (towards a neighbouring Ge)"}}, "mean_isomer_shift_mm_per_s": 0.22}, "structure": {"origin_choice": 2, "cell": {"a": 4.299, "c": 10.755}, "sites": [["Ba", "2c", 0.25, 0.25, 0.2515], ["Ir", "2a", 0.75, 0.25, 0], ["Ir", "2c", 0.25, 0.25, 0.6295], ["Ga", "2b", 0.75, 0.25, 0.5], ["Ge", "2c", 0.25, 0.25, 0.8808]], "relaxed_in": "r²SCAN", "starting_structure": "a guess, made by putting other elements into a known structure and scaling its cell"}, "ground_state": {"method": "r²SCAN", "program": "dft", "energy_above_hull_meV_per_atom": 88, "magnetic_order": "none"}, "notes_on_the_results": {"notes": ["The parameters are for atoms at rest. Velocities are for the γ ray of 73 keV. The splitting has the sign of eQVzz, for the ground level's tabulated quadrupole moment Q of +751 mb (Stone, IAEA, INDC(NDS)-0833, 2021). A site's number counts its element's sites in the structure's order.", "By Löwdin's projections in the DFT code, Ir1's d orbitals hold 8.08 electrons, and dxy + dx²−y² − (dxz + dyz)/2 − dz² is −0.25, with z along the axis of Vzz; Ir2's d orbitals hold 8.22 electrons, and dxy + dx²−y² − (dxz + dyz)/2 − dz² is +0.06, with z along the axis of Vzz. These counts move charge from anions to cations, so they compare only between sites with like neighbours, and to about 0.03 electron. A positive imbalance makes Vzz more positive, but uneven p orbitals, which aren't counted, often outweigh it.", "The isomer shift is against Ir metal, from the density at the nucleus by a straight line that is fitted to the measured shifts of 7 sites. So few sites make the known error itself unsure, and five of them are complex ions, which we calculated in salts of our own choice."]}, "run_times": {"this_property": ["r²SCAN single point with electric field gradients (10 atoms, 1,960 k-points): 51 s on 4 vCPUs (Intel Xeon).", "r²SCAN single point with electric field gradients on a coarser k-mesh as a check (10 atoms, 968 k-points): 72 s on 4 vCPUs (Intel Xeon).", "r²SCAN single point (10 atoms, 432 k-points): 45 s on 4 vCPUs (Intel Xeon).", "Together these used 11 vCPU-minutes."]}}